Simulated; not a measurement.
{"formula": "BaCr2H6", "space_group": "Cmmm", "property": "effective masses", "method": {"name": "r²SCAN without spin–orbit coupling or phonons, as the bare bands' conductivity masses, averaged over each edge's carriers at 300 K", "program": "The DFT code and BoltzTraP2 26.3.1", "known_error": "We have no test on magnets, whose masses depend strongly on the functional."}, "notes": ["A carrier's mass is the harmonic mean over directions.", "The distance to the next band is the least at one k-point, among the states within 0.1 eV of the edge.", "The moments are held in their order, which a real crystal may have lost at 300 K. Another order, even of nearly the same energy, can halve or double a heavy mass.", "The remaining notes are on the crystal's structure and ground state.", "r²SCAN can choose the wrong magnetic order, or give one to a crystal that really has none.", "r²SCAN puts the magnetic metals Cr, Fe and Co too low in energy beside many of their compounds, so this crystal's energy above the hull may be too high."], "caution": "Some of these results are doubtful; see the notes after them.", "structure": {"cell": {"a": 4.967, "b": 8.351, "c": 5.1}, "sites": [["Ba", "2a", 0, 0, 0], ["Cr", "4j", 0, 0.3462, 0.5], ["H", "4l", 0, 0.5, 0.2548], ["H", "8m", 0.25, 0.25, 0.2894]], "relaxed_in": "r²SCAN", "starting_structure": "a calculated one, made by putting other elements into a structure from the Materials Project or the Crystallography Open Database and relaxing it with the learned potential PET-OMat"}, "values": {"electron_mass_mₑ": 1.1, "electron_masses_by_direction_mₑ": {"along c": 0.98, "along a": 1.0, "along b": 1.7}, "electron_density_of_states_mass_mₑ": 1.1, "effective_density_of_conduction_states_at_300_K_per_cm3": 2.9e+19, "distance_to_the_next_conduction_band_of_its_spin_eV": 0.58, "hole_mass_mₑ": 1.1, "hole_masses_by_direction_mₑ": {"along c": 0.66, "along b": 1.2, "along a": 2.4}, "hole_density_of_states_mass_mₑ": 1.1, "effective_density_of_valence_states_at_300_K_per_cm3": 3e+19, "distance_to_the_next_valence_band_of_its_spin_eV": 0.42}, "ground_state": {"method": "r²SCAN", "program": "dft", "energy_above_hull_meV_per_atom": 16, "magnetic_order": "antiferromagnetic"}, "notes_on_the_results": {"notes": ["The gap of these bands, 0.29 eV, is well under HSE06's, 0.72, but HSE06 can overstate the gaps of such compounds, so either may be the nearer.", "The real crystal may be a metal, without these band edges.", "The magnetic cell is twice as large as the crystal's primitive cell. That folds the bands, so the next band can be the same one, brought from another wavevector.", "The remaining notes are on the crystal's structure and ground state.", "The crystal's relaxation began in space group P6/mmm with 9 atoms in the primitive cell, and didn't keep that symmetry.", "Against the structure on which the magnetic orders were first compared, the lowest one's relaxation strains the crystal by up to 4.0% and shifts atoms by up to 0.11 Å.", "Calculated moments can open a gap as narrow as this crystal's in one that is really a metal, as r²SCAN's do in TaSe₂, though a real gap may also be wider."]}, "run_times": {"this_property": ["r²SCAN single point with band energies, 5 runs (18 atoms, 256 k-points, spin-polarised): from 12 s (bands at 120 k-points) to 17 s (bands at 54 k-points) on 16 vCPUs, summing to 70 s.", "BoltzTraP2, band interpolation and Boltzmann transport (18 atoms, 8 bands, 349 irreducible k-points): 4 s on 4 vCPUs (AMD EPYC).", "Together these used 19 vCPU-minutes."]}}